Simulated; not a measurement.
{"formula": "Ru5Si3", "space_group": "P6_3/mcm", "property": "orbital make-up of the electronic states", "method": {"name": "r²SCAN, with Löwdin's projections of the states", "program": "our DFT code", "known_error": "In our tests on 61 crystals, our DFT code and VASP agreed within 0.05 eV on a centre and 1 point on a share nine times in ten, but another choice of orbitals often changes a share by 10 to 60% of itself, and typically moves a centre by 0.1 eV, or by 0.3 for an early metal's d and 0.7 for a metal's p."}, "notes": ["Our DFT code projects the states on free atoms' orbitals, made orthogonal by Löwdin's method, and our own script averages over energy, so counts and shares are approximate.", "A shell's centre is the mean energy of the middle 80% of its filled states, over all its element's atoms, and its marks are the means around their 10% and 90% points. Its count includes its share of the bonds, so a formally empty shell has one too.", "Energies are from the Fermi level, and states are counted down to −12 eV, or −17 for Si 3p. A shell may have gaps between its marks, so its centre is a mean and needn't be a level. Weight in a distant band can pull a mark far out, and the centre too.", "Densities of states are of both spins, and are converged to about 5%, except beside narrow peaks and in dips. Those at the Fermi level are averaged over about 0.1 eV, so beside a steep edge they take in its tail.", "The rest of the states lies in shells that aren't named, such as most elements' outer s, or in no orbital, as between the atoms. Most metals' empty p shells aren't projected on, so their neighbours' counts and shares take in part of that weight."], "caution": "The crystal's structure or ground state is in some doubt; see the notes after the results.", "structure": {"cell": {"a": 6.847, "c": 5.187}, "sites": [["Ru", "4d", "1/3", "2/3", 0], ["Ru", "6g", 0.2512, 0, 0.25], ["Si", "6g", 0.6031, 0, 0.25]], "relaxed_in": "r²SCAN", "starting_structure": "a calculated one from the Alexandria database"}, "values": {"filled_shells": {"Ru 4d": {"electrons_per_atom": 7.4, "centre_eV": -3.12, "lower_mark_eV": -6.3, "upper_mark_eV": -0.8}, "Si 3p": {"electrons_per_atom": 2.6, "centre_eV": -5.03, "lower_mark_eV": -7.5, "upper_mark_eV": -2.5}}, "states_at_the_fermi_level_per_eV_per_atom": 0.54, "mean_states_per_eV_per_atom_in_ranges_from_the_fermi_level": {"−1.5 to 0 eV": 0.8, "−0.3 to 0 eV": 0.67, "0 to 0.3 eV": 0.63, "0 to 1.5 eV": 0.64}, "shares_at_the_fermi_level_percent": {"Ru 4d": 92, "Si 3p": 5, "the rest": 3}, "states_at_the_fermi_level_per_eV_per_atom_of_its_element": {"Ru 4d": 0.79, "Si 3p": 0.068}}, "ground_state": {"method": "r²SCAN", "program": "our DFT code", "energy_above_hull_meV_per_atom": 68, "magnetic_order": "none"}, "notes_on_the_results": {"notes": ["Within 1.5 eV of the Fermi level the density of states, per eV and atom and averaged over about 0.1 eV, is highest (1.43) at −1.45 eV. It stays above half of that from −1.98 to −0.63 eV, which reaches beyond those 1.5 eV. Within 1.5 eV of the Fermi level it is lowest (0.27) at the upper end of that range.", "The remaining notes are on the crystal's structure and ground state.", "Another structure of this formula, one from the Materials Project in space group Pbam, lies 30 meV per atom below the crystal."]}, "run_times": {"this_property": ["Our DFT code, r²SCAN single point with density of states (16 atoms, 252 k-points, 1,573-point k-mesh for the density of states): 20 s on 16 vCPUs (AMD EPYC)."]}}